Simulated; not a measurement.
{"material": "amorphous Ni₈₃N₁₇", "nominal_atomic_percent": {"N": 17.0, "Ni": 83.0}, "how_its_cells_were_made": "The learned potential PET-MAD-S 1.6 cooled 6 melts of about 100 atoms (starting temperature 1900 to 2200 K) at 43 to 140 K/ps, with its pressure corrected to DFT's, to 45% of their starting temperature, and then to 300 K in a few ps. VASP, in r²SCAN at one k-point, with collinear spin from a ferromagnetic start, then relaxed each glass's atoms and volume at 0 K. Springs keep nitrogen atoms from pairing while a cell is hot, so a real melt might lose that nitrogen as gas. So fast a quench leaves more disorder than a real glass has, and the composition may really crystallise or unmix.", "cell": "Number 5 of 6. One cell's values scatter about the glass's.", "atoms_in_the_cell": {"N": 18, "Ni": 85}, "structure": {"method": "A learned potential's quench, relaxed in r²SCAN by VASP.", "cubic_cell_side_angstrom": 10.246, "positions_angstrom": {"N": [[6.88, 8.95, 8.68], [5.75, 0.91, 2.19], [5.61, 4.69, 9.4], [1.11, 1.98, 1.27], [4.67, 2.43, 7.43], [1.49, 8.82, 1.95], [0.6, 5.63, 1.31], [8.36, 6.32, 0.2], [3.36, 8.51, 8.65], [8.61, 2.29, 3.3], [0.32, 2.85, 8.22], [0.57, 6.37, 7.96], [6.13, 10.08, 5.99], [8.63, 9.58, 3.36], [7.64, 2.13, 8.41], [7.13, 5.54, 3.47], [3.75, 5.43, 7.14], [2.43, 0.25, 5.82]], "Ni": [[9.63, 2.38, 1.79], [3.95, 3.54, 1.95], [8.33, 8.99, 7.59], [7.44, 5.16, 9.33], [1.69, 7.76, 8.24], [1.92, 5.69, 6.85], [9.95, 9.3, 2.1], [1.5, 8.52, 3.77], [3.98, 3.94, 9.84], [7.57, 0.83, 2.73], [5.23, 6.39, 9.75], [0.38, 4.92, 2.93], [1.81, 6.89, 1.89], [4.08, 7.19, 3.67], [10.0, 3.08, 4.19], [0.22, 9.61, 8.28], [5.42, 1.02, 4.89], [5.64, 5.17, 7.46], [4.07, 10.2, 0.63], [5.36, 7.82, 1.47], [8.15, 5.83, 7.22], [4.17, 5.35, 5.4], [10.02, 7.31, 6.63], [6.45, 7.44, 7.71], [7.68, 2.47, 4.87], [3.38, 9.51, 7.07], [0.04, 2.66, 6.46], [0.51, 0.66, 0.12], [2.02, 4.61, 0.93], [9.67, 4.92, 5.67], [9.35, 1.44, 8.49], [7.98, 2.76, 10.16], [0.99, 6.41, 4.63], [7.74, 7.47, 5.72], [5.9, 2.6, 3.05], [5.48, 9.51, 3.16], [9.34, 4.73, 0.62], [3.95, 1.19, 2.76], [7.46, 9.7, 4.85], [6.41, 9.94, 0.9], [3.3, 7.74, 0.08], [5.32, 8.49, 5.68], [1.77, 1.78, 8.18], [7.69, 8.49, 2.26], [6.0, 2.97, 8.7], [0.9, 8.53, 0.21], [3.81, 3.11, 4.32], [2.42, 9.97, 9.28], [5.38, 4.94, 3.33], [6.4, 7.22, 3.82], [2.75, 2.0, 0.43], [5.58, 3.15, 6.03], [1.81, 2.84, 2.8], [9.72, 0.75, 3.87], [8.8, 6.27, 3.85], [1.53, 1.47, 4.84], [4.05, 5.88, 1.52], [7.05, 4.97, 5.24], [4.07, 7.11, 7.65], [7.94, 3.98, 2.76], [5.1, 9.0, 9.12], [6.06, 4.17, 0.91], [3.31, 8.84, 2.26], [1.11, 9.29, 6.01], [7.21, 1.06, 6.78], [7.23, 6.13, 1.67], [9.55, 8.46, 4.55], [8.84, 9.59, 10.15], [4.22, 1.28, 8.76], [3.35, 3.7, 7.45], [9.47, 7.0, 9.08], [7.91, 3.47, 7.12], [6.9, 0.54, 9.05], [0.53, 3.0, 10.01], [7.27, 7.8, 10.07], [5.34, 1.91, 0.66], [0.02, 4.65, 8.2], [3.51, 1.62, 6.29], [1.68, 0.46, 2.31], [1.72, 3.97, 5.17], [2.84, 7.57, 5.57], [9.58, 7.01, 1.44], [2.8, 5.16, 3.43], [9.48, 0.39, 6.21], [3.44, 9.78, 4.52]]}}, "density": {"method": "The volume that VASP's r²SCAN gave after the learned potential's quench.", "known_error": "Against 31 measured amorphous metals it was 3% high on average, and its root-mean-square error in a change was 9%.", "g_per_cm3": 8.09}}